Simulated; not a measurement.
{"formula": "Sr5Nb4O15", "space_group": "P-3c1", "property": "refractive index and optical absorption", "method": {"name": "r²SCAN by independent particles, moved to HSE06's gap, without excitons, local fields, phonons or spin–orbit coupling", "program": "dft", "known_error": "In our tests on 54 crystals with direct gaps over 1.2 eV, it missed the refractive index measured below the gap by 3% on average, while Abbe numbers were about a quarter too high, and absorption near the edge was often only half the measured."}, "notes": ["The onsets share the error of HSE06's gap. In our tests on 35 oxides of early transition metals to which it gave over 4 eV, HSE06's gap was always wider than the measured one, mostly an edge of absorption, by 1.0 eV on average.", "The remaining notes are on the crystal's structure and ground state.", "In a wide-gap oxide of Ti, V, Nb, Ta, Mo or W, the gap in r²SCAN is typically 0 to 15% below the measured edge of absorption, by our tests."], "structure": {"cell": {"a": 5.672, "c": 22.955}, "sites": [["Sr", "2a", 0, 0, 0.25], ["Sr", "4d", "1/3", "2/3", 0.0297], ["Sr", "4d", "1/3", "2/3", 0.3583], ["Nb", "4c", 0, 0, 0.0906], ["Nb", "4d", "1/3", "2/3", 0.1972], ["O", "6f", 0.4568, 0, 0.25], ["O", "12g", 0.1024, 0.3321, 0.4444], ["O", "12g", 0.1198, 0.3322, 0.6539]], "relaxed_in": "r²SCAN", "starting_structure": "a measured one from the Crystallography Open Database"}, "values": {"refractive_index_at_long_wavelengths": 2.09, "electronic_permittivity": 4.38, "refractive_index_at_589_nm": 2.15, "refractive_index_at_589_nm_by_polarisation": {"across c": 2.19, "along c": 2.07}, "birefringence_at_long_wavelengths": 0.11, "birefringence_at_589_nm": 0.119, "abbe_number": 27, "onset_of_direct_absorption_at_1_per_μm_eV": 4.58, "onset_above_band_gap_eV": 0.19, "onset_of_direct_absorption_at_10_per_μm_eV": 4.93, "direct_absorption_at_589_nm_per_μm": 0, "efficiency_of_an_ideal_solar_cell_0.5_μm_thick_by_direct_absorption_percent": 0.0}, "measured": ["The measured optical gap is 4.04 eV, at an unstated temperature, from the onset of diffuse reflectance, on a powder, taken here to be of the form with space group P-3c1 (Miseki et al., Energy & Environmental Science, 2009).", "A measured optical gap includes the effect of vibrations, which usually narrow it, by as much as 1 eV in the widest gaps. The exciton's binding lowers it too, and only some calculations include that. It can lie above a calculated one where the gap is indirect or forbidden, or where it is read from a Tauc plot, which depends on the kind of transition that is assumed."], "ground_state": {"method": "r²SCAN", "program": "dft", "energy_above_hull_meV_per_atom": 0, "magnetic_order": "none"}, "notes_on_the_results": {"notes": ["Every transition is moved up by 0.97 eV, which makes the least direct gap 4.42 eV, as in HSE06. The band gap in HSE06 is 4.39 eV, and without phonons nothing is absorbed between the two.", "The transition across r²SCAN's least direct gap, at Γ, is forbidden or nearly so: its Kane energy 2|p|²/m is under 0.01 eV. The first transition at that point whose mean Kane energy is 1 eV or more lies 0.42 eV higher.", "Some polarisation reaches 1 per μm at 4.57 eV, and at 4.69 eV all of them do, a spread of 0.12 eV. By axis, it is first reached at 4.57 eV across c and 4.69 eV along c.", "Up to 11 eV, the mean ε₂, smoothed, has peaks of 7.4 at 6.7 eV and 5.4 at 10.0 eV."]}, "run_times": {"this_property": ["HSE06 single point (48 atoms, 16 k-points): 1.8 min on 16 vCPUs (AMD EPYC).", "r²SCAN single point with independent-particle optics, 2 runs (48 atoms, 36 k-points): 22 s (1 k-point for the optics, 164 empty bands) and 20 min (229 empty bands) on 16 vCPUs (AMD EPYC).", "Together these used 5.9 vCPU-hours."]}}